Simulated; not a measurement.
{"series": "Cu(dmap)* (dmap is 1-dimethylamino-2-propoxide, C5H12NO), on the clean faces of conductors", "what_changes": "the face", "about": "These values are gathered from the members' own records, and the series may have further members that aren't given here. A pair of members is compared in the methods that have both. The methods disagree on it if two put it in opposite orders, each by more than any stated margin, and it's otherwise too close to tell if one is within that margin. Signs are counted likewise. A percentage is null where the mean size is within the margin. Agreement between methods doesn't show that they're right.", "quantities": [{"quantity": "the energy of Cu(solid) + 5 CH4(g) + H2O(g) + NH3(g) → Cu(dmap)* + 6.5 H2(g), in eV", "methods_and_checks": ["Plane-wave PAW DFT. rev-vdW-DF2 made the structures and vibrations, from starts that learned potentials proposed, and r²SCAN+rVV10, optB88-vdW and RPBE are single points on those structures. optB88-vdW is close kin to rev-vdW-DF2, so their agreement shows little, and RPBE has no dispersion, so it binds large fragments too weakly. A star marks what is adsorbed. Each fragment is alone in its cell on a clean face, where a film that grows is crowded and rough. Energies are electronic, with no zero-point energy unless they say so. Against 9 binding energies of H, O and small molecules on Ru, Rh and Ir, derived from measurements, the mean absolute error was 0.33 eV (29% of the mean size) in rev-vdW-DF2, 0.49 (43%) in r²SCAN+rVV10, 0.33 (29%) in optB88-vdW and 0.29 (25%) in RPBE. In rev-vdW-DF2, all of them were too strong. RPBE's error is mostly that of NH₃ and two alkanes, which it binds too weakly or not at all. In rev-vdW-DF2, 7 differences between them of over 0.2 eV (0.61 on average) were 25% off, and 100% had the right sign. So rev-vdW-DF2 missed our pass mark (0.2 eV and 25%, with differences under 50% off and 85% right in sign). Trends between faces are barely tested. No measured case had a halogen, a precursor or a large ligand, or was on Mo or a compound. In all 26 whole reactions that were checked against tabulated enthalpies (of metal halides, carbonyls and RuO₄), all four methods put the way from the gaseous precursor to the film too far uphill, by a mean 1.6 to 1.9 eV a molecule (47% to 57% of the mean size). Their spread doesn't show this error, and how it's shared among the steps is unknown."], "members": [{"member": "η₂-CuAl(001)", "rev-vdW-DF2": 2.68, "r²SCAN+rVV10": 3.14, "optB88-vdW": 2.44, "RPBE": 4.78}, {"member": "θ-CuAl₂(001)", "rev-vdW-DF2": 2.63, "r²SCAN+rVV10": 2.96, "optB88-vdW": 2.46, "RPBE": 4.87}, {"member": "θ-CuAl₂(101)", "rev-vdW-DF2": 2.56, "r²SCAN+rVV10": 2.82, "optB88-vdW": 2.39, "RPBE": 4.81}], "agreement": {"margin": 0.05, "all methods but RPBE": {"on_each_member's_sign": {"agree": 3, "disagree": 0}, "on_each_pair's_order": {"agree": 1, "disagree": 0, "too_close_to_tell": 2}}, "all methods": {"on_each_member's_sign": {"agree": 3, "disagree": 0}, "on_each_pair's_order": {"agree": 1, "disagree": 1, "too_close_to_tell": 1}}, "r²SCAN+rVV10 against rev-vdW-DF2": {"on_each_member's_sign": {"agree": 3, "disagree": 0}, "on_each_pair's_order": {"agree": 2, "disagree": 0, "too_close_to_tell": 1}, "mean_difference": 0.35, "mean_absolute_difference_as_percent_of_the_mean_size": 13.3, "mean_absolute_difference_in_changes_between_members_as_percent_of_their_mean_size": 166.7}, "optB88-vdW against rev-vdW-DF2": {"on_each_member's_sign": {"agree": 3, "disagree": 0}, "on_each_pair's_order": {"agree": 1, "disagree": 0, "too_close_to_tell": 2}, "mean_difference": -0.193, "mean_absolute_difference_as_percent_of_the_mean_size": 7.4, "mean_absolute_difference_in_changes_between_members_as_percent_of_their_mean_size": 58.3}, "RPBE against rev-vdW-DF2": {"on_each_member's_sign": {"agree": 3, "disagree": 0}, "on_each_pair's_order": {"agree": 1, "disagree": 0, "too_close_to_tell": 2}, "mean_difference": 2.2, "mean_absolute_difference_as_percent_of_the_mean_size": 83.7, "mean_absolute_difference_in_changes_between_members_as_percent_of_their_mean_size": 125.0}}}]}